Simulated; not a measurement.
{"formula": "Mn2TiGa", "space_group": "P4/mmm", "property": "electric field gradients and quadrupole couplings", "method": {"name": "r²SCAN", "program": "dft", "known_error": "In our tests on 74 crystals, none a known magnet or with a U, 83 quadrupole couplings lay typically 10% from the measured ones, but small ones can be far off, and in four salts with nearly degenerate d orbitals Fe's Mössbauer splittings were mostly 1.6 to 3 times too large."}, "notes": ["The gradients are for atoms at rest. Vzz is the tensor's principal value of largest size. A coupling is the size of eQVzz/h, for the isotope's tabulated quadrupole moment Q (Stone, IAEA, INDC(NDS)-0833, 2021).", "The gradients are those of the magnetic state, whose order, uneven filling of the orbitals or slight distortion can give a site a gradient or an asymmetry that the structure's symmetry forbids. Where it makes a site's atoms differ, the largest is given. An NQR line leaves out the hyperfine field of that order, which would split it.", "The remaining notes are on the crystal's structure and ground state.", "r²SCAN can give a metal moments that are too large, or that the real one lacks, and can choose the wrong order."], "caution": "Some of these results are doubtful; see the notes after them.", "structure": {"cell": {"a": 4.046, "c": 3.321}, "sites": [["Mn", "2e", 0, 0.5, 0.5], ["Ti", "1a", 0, 0, 0], ["Ga", "1c", 0.5, 0.5, 0]], "relaxed_in": "r²SCAN", "starting_structure": "a calculated one from the Open Quantum Materials Database"}, "values": {"sites": {"Mn": {"Vzz_1e21_V_per_m2": -3.12, "asymmetry": 0.06, "isotope": "55Mn", "quadrupole_coupling_size_MHz": 24.9, "highest_NQR_line_MHz": 7.47}, "Ti": {"Vzz_1e21_V_per_m2": -1.82, "asymmetry": 0.0, "isotope": "49Ti", "quadrupole_coupling_size_MHz": 10.9, "highest_NQR_line_MHz": 2.33}, "Ga": {"Vzz_1e21_V_per_m2": 3.04, "asymmetry": 0.0, "Vzz_axis": "along c", "isotope": "69Ga", "quadrupole_coupling_size_MHz": 12.6, "highest_NQR_line_MHz": 6.29}}}, "ground_state": {"method": "r²SCAN", "program": "dft", "energy_above_hull_meV_per_atom": 10, "magnetic_order": "ferrimagnetic"}, "notes_on_the_results": {"notes": ["By Löwdin's projections, Ga's p orbital along the axis of Vzz holds 0.88 electrons, and the two across it 1.00 each on average. These counts move charge from anions to cations, so they compare only between sites with like neighbours, and to about 0.03 electron. In our tests an imbalance of under 0.2 electron followed the gradient poorly.", "At Mn and Ti, a coarser mesh of k-points may change the gradient by up to a quarter, or by 0.04 × 10²¹ V/m² where it is small."]}, "run_times": {"this_property": ["r²SCAN single point with electric field gradients, 2 runs (4 atoms, spin-polarised): 34 s (6,800 k-points) and 74 s (18,032 k-points) on 16 vCPUs (AMD EPYC).", "r²SCAN single point (4 atoms, 3,744 k-points, spin-polarised): 74 s on 4 vCPUs (AMD EPYC).", "Together these used 34 vCPU-minutes."]}}